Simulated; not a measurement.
{"formula": "C3H7NS", "space_group": "P2_12_12_1", "property": "refractive index and optical absorption", "method": {"name": "r²SCAN+rVV10 by independent particles, moved to HSE06's gap, without excitons, local fields, phonons or spin–orbit coupling", "program": "dft", "known_error": "In our tests on three crystals of molecules or rare-gas atoms the refractive index was 6 to 9% too high, partly because their relaxed cells are denser than the measured ones."}, "notes": ["Local fields, which are strong in a molecule or a molecular ion, would lower the index most along its bonds, and can halve the birefringence.", "The onsets rest on HSE06's gap, which is too narrow in such crystals, and leave out excitons, which lower a real edge and so take back much of that error, or reverse it. In our two tests, that gap lay 0.3 and 0.4 eV above the measured edge of absorption.", "Coordinates of k are in the reciprocal axes of the conventional cell.", "The remaining notes are on the crystal's structure and ground state.", "In a crystal of molecules, the gap in r²SCAN+rVV10 was typically 35 to 45% narrower than by G₀W₀ in our tests."], "values": {"refractive_index_at_long_wavelengths": 1.75, "electronic_permittivity": 3.08, "refractive_index_at_589_nm": 1.8, "refractive_index_at_589_nm_by_polarisation": {"along a": 1.79, "along b": 1.92, "along c": 1.69}, "birefringence_at_long_wavelengths": 0.188, "birefringence_at_589_nm": 0.232, "abbe_number": 21, "onset_of_direct_absorption_at_1_per_μm_eV": 4.23, "onset_above_band_gap_eV": 0.42, "onset_of_direct_absorption_at_10_per_μm_eV": 4.48, "direct_absorption_at_589_nm_per_μm": 0, "efficiency_of_an_ideal_solar_cell_0.5_μm_thick_by_direct_absorption_percent": 0.1}, "structure": {"cell": {"a": 4.698, "b": 5.878, "c": 16.627}, "sites": [["C", "4a", 0.1416, 0.2269, 0.4128], ["C", "4a", 0.1586, 0.6498, 0.2049], ["C", "4a", 0.1731, 0.402, 0.0869], ["H", "4a", -0.0269, 0.653, 0.2447], ["H", "4a", 0.0605, 0.4009, 0.4169], ["H", "4a", 0.0801, 0.3779, 0.0272], ["H", "4a", 0.191, 0.1616, 0.4726], ["H", "4a", 0.1653, 0.7727, 0.8763], ["H", "4a", 0.1839, 0.4697, 0.7274], ["H", "4a", 0.2491, 0.8209, 0.2028], ["N", "4a", 0.0718, 0.5825, 0.1246], ["S", "4a", 0.0807, 0.7807, 0.6197]], "relaxed_in": "r²SCAN+rVV10", "starting_structure": "a measured one from the Crystallography Open Database"}, "ground_state": {"method": "r²SCAN+rVV10", "program": "dft", "energy_above_hull_meV_per_atom": 141, "magnetic_order": "none"}, "notes_on_the_results": {"notes": ["Every transition is moved up by 0.91 eV, which makes the least direct gap 3.83 eV, as in HSE06. The band gap in HSE06 is 3.80 eV, and without phonons nothing is absorbed between the two.", "The transition across r²SCAN+rVV10's least direct gap, at a point near k = (0, 0.37, 0), is forbidden or nearly so: its Kane energy 2|p|²/m is under 0.01 eV. The first transition at that point whose mean Kane energy is 1 eV or more lies 0.93 eV higher.", "Direct absorption that is under 1 per μm, but can still matter in a thick piece, begins at the least direct gap of 3.83 eV.", "Some polarisation reaches 1 per μm at 4.02 eV, and at 4.28 eV all of them do, a spread of 0.26 eV. By axis, it is first reached at 4.23 eV along a, 4.02 eV along b and 4.28 eV along c. In between, the strongest absorption falls back to 0.86 per μm, at 4.14 eV.", "Up to 11 eV, the mean ε₂, smoothed by 0.1 eV, has peaks of 4.4 at 4.8 eV and 3.1 at 7.6 eV."]}, "run_times": {"this_property": ["HSE06 single point with band energies (48 atoms, 30 k-points, bands at 8 k-points): 50 s on 32 vCPUs (Intel Xeon).", "r²SCAN+rVV10 single point with independent-particle optics (48 atoms, 40 k-points, 20-point k-mesh for the optics, 174 bands, k·p interpolation between the k-points): 18 s on 16 vCPUs (AMD EPYC).", "r²SCAN+rVV10 single point with independent-particle optics (48 atoms, 40 k-points, 1 k-point for the optics, 67 empty bands): 20 s on 16 vCPUs (AMD EPYC).", "Together these used 37 vCPU-minutes."]}}